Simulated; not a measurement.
{"formula": "C14H20N6NiS4", "space_group": "P-1", "property": "band gap", "method": {"name": "HSE06, without phonons or spin–orbit coupling, but for the values that name the coupling", "program": "dft", "known_error": ""}, "notes": ["Coordinates of k are in the reciprocal axes of the conventional cell."], "structure": {"cell": {"a": 7.312, "b": 8.394, "c": 9.994, "alpha": 65.17, "beta": 64.55, "gamma": 85.38}, "sites": [["Ni", "1a", 0, 0, 0], ["C", "2i", 0.0513, 0.7038, 0.7111], ["C", "2i", 0.0619, 0.8285, 0.7682], ["C", "2i", 0.1655, 0.9953, 0.6629], ["C", "2i", 0.2699, 0.0508, 0.4923], ["C", "2i", 0.3294, 0.8344, 0.228], ["C", "2i", 0.377, 0.5219, 0.3071], ["C", "2i", 0.3967, 0.7057, 0.0334], ["N", "2i", 0.0398, 0.599, 0.6666], ["N", "2i", 0.2995, 0.6734, 0.2089], ["N", "2i", 0.3576, 0.1021, 0.3509], ["H", "2i", 0.1454, 0.6394, 0.2539], ["H", "2i", 0.2469, 0.806, 0.3569], ["H", "2i", 0.2703, 0.9425, 0.156], ["H", "2i", 0.293, 0.4964, 0.4356], ["H", "2i", 0.3535, 0.4066, 0.2906], ["H", "2i", 0.3417, 0.8209, 0.9651], ["H", "2i", 0.353, 0.5906, 0.0249], ["H", "2i", 0.4918, 0.865, 0.1867], ["H", "2i", 0.4387, 0.2717, 1.0122], ["H", "2i", 0.461, 0.4419, 0.7367], ["S", "2i", 0.0615, 0.2333, 0.0222], ["S", "2i", 0.1719, 0.1458, 0.7383]], "relaxed_in": "r²SCAN+rVV10", "starting_structure": "a measured one from the Crystallography Open Database"}, "values": {"band_gap_eV": 2.09, "gap_type": "indirect", "valence_top_at": "zone-boundary point k = (0, 0.5, 0)", "conduction_bottom_at": "zone-boundary point k = (0.5, 0, 0)", "least_direct_gap_eV": 2.22, "least_direct_gap_at": "Γ", "band_gap_with_spin_orbit_eV": 2.09}, "ground_state": {"method": "r²SCAN+rVV10", "program": "dft", "energy_above_hull_meV_per_atom": 240, "band_gap_eV": 1.23, "magnetic_order": "none"}, "notes_on_the_results": {"notes": ["Spin–orbit coupling doesn't change the gap in r²SCAN on this structure, and so is taken not to change HSE06's.", "The remaining notes are on the crystal's structure and ground state.", "Its volume ends 6% smaller than in the measured structure from which it began. The calculation leaves out thermal and zero-point expansion."]}, "run_times": {"this_property": ["HSE06 single point with band energies (45 atoms, 36 k-points, bands at 6 k-points): 37 s on 32 vCPUs (AMD EPYC).", "r²SCAN single point, 2 runs (45 atoms): 10 s (24 k-points) and 17 s (96 k-points) on 16 vCPUs.", "r²SCAN single point with band energies, 2 runs (45 atoms, 24 k-points): 13 s (bands at 37 k-points) and 21 s (bands at 92 k-points) on 16 vCPUs (AMD EPYC).", "r²SCAN+SOC single point with band energies (45 atoms, 24 k-points, with a search for the band edges over many further k-points): 22 s on 16 vCPUs (AMD EPYC).", "Together these used 42 vCPU-minutes.", "Of these, the runs added for a study of the band edges with spin–orbit coupling (methods run: r²SCAN, r²SCAN+SOC) used 22 vCPU-minutes.", "A calculation may also rest on runs that weren't added for it."]}}